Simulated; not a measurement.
{"formula": "FeSbO4", "space_group": "Cmmm", "property": "electronic permittivity and Born charges", "method": {"name": "HSE06 perturbation theory, with the ions held, on the structure from r²SCAN+U (U = 2.5 eV on Fe), in its magnetic order and averaged over that order's domains", "program": "dft", "known_error": "In our tests of HSE06 on 15 magnetic insulators, beside four in which it gave no value or didn't finish, the electronic permittivity was typically 6% from the measured one, and no crystal's mean error was much over 10%, except in two compounds of Eu, whose values were 20 and 51% too high."}, "notes": ["The indices and the reflectance, at normal incidence, hold well below the gap and above the vibrations, and the polarisability is by Clausius and Mossotti's relation. A single permittivity is a mean over directions, and the single index and the reflectance follow from the mean electronic permittivity. The principal indices are listed lowest first, and the birefringence is their spread.", "Tensors have x along a and y in the plane of a and b, and a Born tensor is that of the atom at its site's listed position, with a row for each direction of the field. An element's sites are numbered in the structure's order.", "The structure's stability wasn't tested in HSE06.", "The values leave out spin–orbit coupling.", "The remaining notes are on the crystal's structure and ground state.", "In our tests on oxides, the gap in r²SCAN with a U missed measured ones by 0.5 eV on average, and was about as often too wide as too narrow.", "r²SCAN+U can choose the wrong magnetic order, or give one to a crystal that really has none."], "caution": "Some of these results are doubtful; see the notes after them.", "structure": {"cell": {"a": 6.452, "b": 6.693, "c": 3.091}, "sites": [["Fe", "2a", 0, 0, 0], ["Sb", "2c", 0.5, 0, 0.5], ["O", "4h", 0.1968, 0, 0.5], ["O", "4i", 0, 0.3075, 0]], "relaxed_in": "r²SCAN+U (U = 2.5 eV on Fe)", "starting_structure": "a calculated one from the Materials Project"}, "values": {"electronic_permittivity": 4.66, "refractive_index": 2.16, "principal_refractive_indices": [2.065, 2.15, 2.255], "birefringence": 0.191, "reflectance_below_the_gap": 0.134, "electronic_polarisability_Å3_per_formula_unit": 8.75, "electronic_permittivity_tensor": [[4.62, 0, 0], [0, 4.26, 0], [0, 0, 5.09]], "born_charges_e": [{"site": "Fe", "mean": 4.04, "tensor": [[3.54, 0, 0], [0, 4.07, 0], [0, 0, 4.51]]}, {"site": "Sb", "mean": 5.13, "tensor": [[5.66, 0, 0], [0, 4.18, 0], [0, 0, 5.56]]}, {"site": "O1", "mean": -2.35, "tensor": [[-3.19, 0, 0], [0, -1.29, 0], [0, 0, -2.57]]}, {"site": "O2", "mean": -2.24, "tensor": [[-1.41, 0, 0], [0, -2.83, 0], [0, 0, -2.46]]}]}, "ground_state": {"method": "r²SCAN+U", "program": "dft", "energy_above_hull_meV_per_atom": 0, "magnetic_order": "antiferromagnetic"}, "notes_on_the_results": {"notes": ["The field's k-mesh was a little too coarse. So HSE06's response is corrected by half of the change that PBEsol+U shows from that mesh to a converged one, since HSE06's electronic permittivity changed by about that share in our tests. Uncorrected, the mean electronic permittivity is 4.58."]}, "run_times": {"this_property": ["HSE06 single point (12 atoms, 30 k-points, spin-polarised): 9 s on 16 vCPUs (AMD EPYC).", "HSE06 DFPT permittivity and Born charges with their ground state (12 atoms, 30 k-points, spin-polarised): 11 min on 16 vCPUs (AMD EPYC).", "PBEsol+U single point, 2 runs (12 atoms, spin-polarised): 9 s (64 k-points) and 14 s (288 k-points) on 4 vCPUs (Intel Xeon).", "PBEsol+U single point with band energies, 2 runs (12 atoms, 288 k-points, spin-polarised): 22 s (bands at 133 k-points) and 25 s (bands at 13 k-points) on 4 vCPUs (Intel Xeon).", "PBEsol+U DFPT permittivity and Born charges with their ground state (12 atoms, 30 k-points, spin-polarised): 1.9 min on 4 vCPUs (Intel Xeon Platinum 8488C).", "PBEsol+U DFPT permittivity and Born charges with their ground state (12 atoms, 120 k-points, 480-point k-mesh for the field's response in a reduced basis, 800-point k-mesh for the sum of the electric susceptibility, spin-polarised): 3.3 min on one H100 GPU.", "Together these used 3.1 vCPU-hours and 3.3 min of an H100."]}}